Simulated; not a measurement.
{"what": "The passage of one N₂ molecule from the gas through monolayer 1H-MoS₂ with two S vacancies, one in each face and as close as they can be.", "series": ["Gases through monolayer 1H-MoS₂ with two S vacancies, one in each face and as close as they can be (the gas changes)", "N₂ through openings in monolayer 1H-MoS₂ (the opening changes)", "N₂ through sheets with two chalcogen vacancies, one in each face and as close as they can be (the sheet changes)"], "method": "Plane-wave PAW DFT in VASP 6.6.1, with Gaussian smearing of 0.01 eV, and a correction of the energy for the cell's dipole. Structures, and every value that names no other method, are from r²SCAN+rVV10 on Γ alone, at its own lattice constant. Structures, paths and vibrations are on quicker settings (450 eV, coarser grids and softer datasets), and the values under energies are single points at 500 eV. At each minimum and top the next lower total moment was tried too. So was the next higher, if the free guest and the empty sheet have that much, if moments were opposed, or if the gap for turning a spin was under 1.2 eV. Where a low-lying state had two or more unpaired electrons on separate atoms, one start with those opposed was tried as well. The values of HSE06+D3(BJ), rev-vdW-DF2, RPBE+D3(0) are single points at those structures, from r²SCAN+rVV10's lowest spin state and any of another total within 0.4 eV, and not their own minima or saddles. D3 is added by the library dftd3, with no three-body term. Each value under energies includes the change that r²SCAN+rVV10 gave on a shifted 2×2 k-mesh. The periodic cell is neutral, with one guest, and the sheet free-standing, with no substrate or field. Spin is collinear, with no spin–orbit coupling. Energies are static, with no zero-point or thermal terms, except where they say so.", "search": "The learned potential PET-MAD-S 1.6 proposed the structures. It relaxed the gas from 36 random places and turns within the sheet, each at a fixed height and within 2.0 Å of the defect's middle, and from ten above it. From 6 of the lowest of those in which the gas and the sheet stayed whole, it pulled the gas out to both sides, which gave 6 whole ways through. r²SCAN+rVV10 followed the lowest from end to end, by our own optimiser: each image was relaxed across the path, with a spring to its proposed place, and the saddles of any highest humps were then converged with no spring. A saddle's order was tested only in the gas's own vibrations. Minima were relaxed in r²SCAN+rVV10 with every atom free and the cell fixed. No way was tried on which the gas comes out in pieces or changes atoms with the sheet, and reactions weren't searched for, so a lower route or minimum may exist.", "lab_check": "This kind missed four of its five marks against measurements, in r²SCAN+rVV10, one of them only for want of two rates. The barriers out of bilayer silica's cage for Ar, Kr and Xe are 1% under, 11% over and 22% over those that we infer from release temperatures on Ru (Zhong et al., Adv. Funct. Mater. 29, 1806583), so their rise from Ar to Xe is 57% too steep. Ten wells on graphene are 19% deeper in all than values scaled from graphite's, and neon's twice as deep. Three wells' heights are within 4%. Of twelve measured limits on rates through perfect sheets, ten are met, and for two we have no rate. We found no measured barrier for a known vacancy, boundary or hole, so those are unchecked.", "known_errors": "The search can miss a lower path or minimum. Eight random cases were searched again, harder and from another seed: seven gave the same within 2 meV, and one a top 16% higher. In cells 1.8 times as large, three cases on graphene and h-BN had tops and wells within 7%. The other functionals are at the main one's lattice constant, so part of their spread is strain. In graphene and h-BN, RPBE gains about 0.8 eV for each Å by which the sheet's bonds lengthen in all, which can be most of a low barrier, and rev-vdW-DF2 a third of that. On the chalcogenides that turns the relaxations' noise into up to 0.01 eV, or all of helium's well. ", "definitions": "Energies count from the free, relaxed gas and the empty sheet, unless they say otherwise. The path runs from above the sheet to below it. A height is that of the gas's centre of mass over the sheet's middle plane, as that lies about the opening. A well is a minimum in which the gas is whole, and none of its atoms lies within 1.2 times their covalent radii's sum of one of the sheet's. A minimum that fails that test counts as bonded, but for a noble gas's. The energy that is simply called the well's is that of the lowest before the path's first hump, or where the faces are alike, of any deeper one after its last, whose mirror image would come first. One within the opening is any between the first and last humps, and can lie outside the sheet. The contacts are the shortest, and the tightest for the atoms' covalent radii, and needn't be whole shells. An element's widening is the mean move, away from the gas and within the sheet's plane, of its atom that is nearest to the gas and any up to 0.3 Å further. A tilt is the angle of the molecule's axis from the upward normal.", "empty_sheet": {"cell": "Mo27S52", "lattice_constant_A": 3.176, "faces_are_alike": true, "widest_straight_channel_radius_to_the_nuclei_A": 1.73, "cell_moment_muB": 0, "gap_between_the_cells_levels_at_Γ_eV": {"r²SCAN+rVV10": 1.19, "HSE06+D3(BJ)": 1.69}, "about": "It was relaxed from the lowest form that an earlier search, in our DFT code, had found from starts near the plain cut. One whose atoms have hopped to other sites could be lower.", "largest_move_as_the_opening_relaxed_A": 0.19}, "free_gas": {"bonds_A": ["N–N 1.098"], "moment_muB": 0}, "outcome": "The gas bonds to the opening on its way, so it may stay there, and block it or react further, instead of passing. The search met a minimum in which the gas has bonded to the sheet, 2.41 eV under the free gas in r²SCAN+rVV10, which includes any change in the sheet's own form.", "energies": {"top_over_the_free_gas_eV": {"r²SCAN+rVV10": 0.74, "HSE06+D3(BJ)": 0.72, "rev-vdW-DF2": 0.72, "RPBE+D3(0)": 0.85}, "well_over_the_free_gas_eV": {"r²SCAN+rVV10": -0.145, "HSE06+D3(BJ)": -0.202, "rev-vdW-DF2": -0.137, "RPBE+D3(0)": -0.154}, "bonded_minimum_over_the_free_gas_eV": {"r²SCAN+rVV10": -2.41, "HSE06+D3(BJ)": -2.61, "rev-vdW-DF2": -2.33, "RPBE+D3(0)": -1.71}, "top_over_the_well_eV": {"r²SCAN+rVV10": 0.89, "HSE06+D3(BJ)": 0.93, "rev-vdW-DF2": 0.85, "RPBE+D3(0)": 1.0}}, "agreement": {"top_over_the_free_gas": "The 4 functionals span 0.13 eV (18% of r²SCAN+rVV10's value), and agree on the sign.", "well_over_the_free_gas": "The 4 functionals span 0.065 eV (45% of r²SCAN+rVV10's value), and agree on the sign."}, "the_gas's_vibrations_per_cm": {"about": "Harmonic, with the sheet held still, and negative where imaginary. Those under about 100 are within the noise.", "free": [2467], "at_the_top": [65, 109, 272, 377, 2333], "along_the_path": -129}, "what_zero_point_energy_would_add_to_the_top_eV": 0.043, "well_before_the_top": {"height_A": 4.17, "from_the_axis_A": 0.38, "tilt_degrees": 58, "own_bonds_A": ["N–N 1.099"], "closest_contacts_A": ["N to Mo 4.18", "N to Mo 4.21", "N to S 3.74", "N to S 3.75", "N to S 3.76", "N to Mo 4.25"], "bader_charge_e": -0.02, "largest_move_of_a_sheet_atom_A": 0.0, "cell_moment_muB": 0, "gap_between_the_cells_levels_at_Γ_eV": {"r²SCAN+rVV10": 1.19, "HSE06+D3(BJ)": 1.69}}, "bonded_minimum": {"height_A": 0.0, "from_the_axis_A": 0.0, "tilt_degrees": 0, "own_bonds_A": ["N–N 1.517"], "closest_contacts_A": ["N to Mo 2.04", "N to Mo 2.04", "N to Mo 2.04", "N to Mo 2.04", "N to Mo 2.04", "N to Mo 2.04"], "bader_charge_e": -1.68, "largest_move_of_a_sheet_atom_A": 0.26, "cell_moment_muB": 0, "gap_between_the_cells_levels_at_Γ_eV": {"r²SCAN+rVV10": 1.54, "HSE06+D3(BJ)": 1.97}}, "top_of_the_path": {"height_A": -2.79, "from_the_axis_A": 0.37, "tilt_degrees": 21, "own_bonds_A": ["N–N 1.107"], "closest_contacts_A": ["N to Mo 2.35"], "bader_charge_e": -0.12, "widening_A": {"Mo": 0.03}, "largest_move_of_a_sheet_atom_A": 0.24, "cell_moment_muB": 0, "gap_between_the_cells_levels_at_Γ_eV": {"r²SCAN+rVV10": 0.61, "HSE06+D3(BJ)": 1.04}, "energy_of_deforming_the_sheet_alone_eV": 0.34}, "path": {"about": "In r²SCAN+rVV10 on the quicker settings and the coarser mesh, with the smearing's entropy. Here energies count from the first image, in which the gas is already near the sheet, at about -0.10 eV from the free gas. The images include the saddles that were climbed. The others are only roughly relaxed, on springs, and can lie a few per cent over those. Of two humps that mirror each other only one was climbed. ", "images_height_A": [4.88, 4.31, 3.78, 3.39, 2.84, 2.32, 1.95, 1.57, 1.26, 0.8, 0.4, -0.05, -0.48, -0.63, -1.28, -1.55, -1.93, -2.31, -2.79, -3.38, -3.83, -4.31, -4.88], "images_eV": [0.0, -0.03, 0.02, 0.34, 0.84, 0.84, 0.82, 0.84, 0.26, 0.71, -1.13, -2.07, -0.48, 0.72, 0.27, 0.85, 0.8, 0.84, 0.85, 0.33, 0.01, -0.04, 0.0], "images_tilt_degrees": [52, 56, 46, 25, 24, 16, 21, 39, 48, 29, 4, 0, 7, 22, 49, 40, 23, 16, 21, 28, 44, 56, 52], "images_cell_moment_muB": [0.0, 0.0, 0.0, 0.0, 0.0, 0.0, 0.0, 0.0, 0.0, 0.0, 0.0, 0.0, 0.0, 2.0, 0.0, 0.0, 0.0, 0.0, 0.0, 0.0, 0.0, 0.0, 0.0], "saddles": [{"height_A": -0.63, "eV": 0.72}, {"height_A": -2.79, "eV": 0.85}]}, "structures": {"about": "Cartesian positions in Å, from r²SCAN+rVV10, of the guest and then of 24 of the sheet's atoms about its way.", "cell": [[14.29, 8.25, 0.0], [-14.29, 8.25, 0.0], [0.0, 0.0, 17.0]], "empty": ["Mo 3.12 -1.80 0.00", "Mo 1.42 0.82 0.00", "S 3.05 0.02 1.56", "S 3.05 0.02 -1.56", "Mo 4.72 0.92 0.00", "Mo -1.42 0.82 0.00", "Mo -3.15 3.62 0.00", "S -1.54 2.63 1.56", "S -1.54 2.63 -1.56", "Mo 0.00 3.60 0.00", "S 1.54 2.63 1.56", "S 1.54 2.63 -1.56", "Mo 3.15 3.62 0.00", "Mo -1.56 -4.54 0.00", "Mo -3.12 -1.80 0.00", "S -1.51 -2.65 1.56", "S -1.51 -2.65 -1.56", "Mo 1.56 -4.54 0.00", "Mo 0.00 -1.64 0.00", "S 1.51 -2.65 1.56", "S 1.51 -2.65 -1.56", "Mo -4.72 0.92 0.00", "S -3.05 0.02 1.56", "S -3.05 0.02 -1.56"], "well_before_the_top": ["N 0.04 0.10 3.87", "N -0.72 -0.44 4.46", "Mo 3.12 -1.80 0.00", "Mo 1.42 0.82 0.00", "S 3.05 0.02 1.55", "S 3.05 0.02 -1.56", "Mo 4.72 0.92 0.00", "Mo -1.42 0.82 0.00", "Mo -3.15 3.62 0.00", "S -1.54 2.63 1.55", "S -1.54 2.63 -1.56", "Mo 0.00 3.60 0.00", "S 1.54 2.63 1.55", "S 1.54 2.63 -1.56", "Mo 3.15 3.62 0.00", "Mo -1.56 -4.54 0.00", "Mo -3.12 -1.80 0.00", "S -1.51 -2.65 1.55", "S -1.51 -2.65 -1.56", "Mo 1.56 -4.54 0.00", "Mo 0.00 -1.64 0.00", "S 1.51 -2.65 1.55", "S 1.51 -2.65 -1.56", "Mo -4.72 0.92 0.00", "S -3.05 0.02 1.55", "S -3.05 0.02 -1.56"], "bonded_minimum": ["N 0.00 0.00 -0.76", "N 0.00 0.00 0.76", "Mo 3.14 -1.81 0.00", "Mo 1.64 0.95 0.00", "S 3.17 0.02 1.58", "S 3.17 0.02 -1.58", "Mo 4.77 0.91 0.00", "Mo -1.64 0.95 0.00", "Mo -3.18 3.67 0.00", "S -1.60 2.73 1.58", "S -1.60 2.73 -1.58", "Mo 0.00 3.63 0.00", "S 1.60 2.73 1.58", "S 1.60 2.73 -1.58", "Mo 3.18 3.67 0.00", "Mo -1.59 -4.59 0.00", "Mo -3.14 -1.81 0.00", "S -1.57 -2.75 1.58", "S -1.57 -2.75 -1.58", "Mo 1.59 -4.59 0.00", "Mo 0.00 -1.90 0.00", "S 1.57 -2.75 1.58", "S 1.57 -2.75 -1.58", "Mo -4.77 0.91 0.00", "S -3.17 0.02 1.58", "S -3.17 0.02 -1.58"], "top_of_the_path": ["N 0.15 0.09 -3.35", "N 0.50 0.29 -2.32", "Mo 3.12 -1.81 -0.05", "Mo 1.44 0.83 -0.24", "S 3.00 0.04 1.42", "S 3.21 0.00 -1.65", "Mo 4.75 0.93 -0.04", "Mo -1.48 0.78 0.01", "Mo -3.16 3.63 0.02", "S -1.52 2.65 1.54", "S -1.59 2.62 -1.55", "Mo 0.00 3.61 -0.05", "S 1.54 2.57 1.42", "S 1.60 2.78 -1.65", "Mo 3.18 3.65 -0.04", "Mo -1.57 -4.55 0.02", "Mo -3.14 -1.81 0.03", "S -1.52 -2.67 1.58", "S -1.55 -2.66 -1.55", "Mo 1.56 -4.55 0.02", "Mo -0.06 -1.68 0.01", "S 1.53 -2.64 1.54", "S 1.48 -2.69 -1.55", "Mo -4.73 0.92 0.02", "S -3.07 0.02 1.58", "S -3.08 -0.01 -1.55"]}, "run_times": ["r²SCAN+rVV10 relaxations of the perfect sheet's unit in VASP, at eight lattice constants (3 atoms): 1,317 s on 8 vCPUs (AMD EPYC).", "r²SCAN+rVV10 relaxation in VASP, with any trials of other spin states, 7 runs (79 to 81 atoms): 632 to 5,544 s each on 32 vCPUs (AMD EPYC, Intel Xeon).", "r²SCAN+rVV10 relaxation in VASP, with any trials of other spin states (2 atoms): 235 s on 8 vCPUs (AMD EPYC).", "a search for resting places and paths, by the learned potential PET-MAD-S 1.6 (81 atoms): 703 s on 8 vCPUs (Intel Xeon).", "r²SCAN+rVV10 relaxation of one image across its path, in VASP, 23 runs (81 atoms): 521 to 2,679 s each on 16 vCPUs (AMD EPYC, Intel Xeon).", "r²SCAN+rVV10 search for a saddle in VASP, which didn't settle, 2 runs (81 atoms): 15,692 to 21,471 s each on 32 vCPUs (AMD EPYC).", "r²SCAN+rVV10 search for a saddle in VASP, with the guest's vibrations and any trials of other spin states there, 2 runs (81 atoms): 2,978 to 12,555 s each on 32 vCPUs (AMD EPYC).", "single points in VASP, with any trials of other spin states, by r²SCAN+rVV10, rev-vdW-DF2, RPBE+D3(0), 4 runs (79 to 81 atoms): 4,752 to 6,752 s each on 16 vCPUs (AMD EPYC, Intel Xeon).", "single points in VASP, with any trials of other spin states, by r²SCAN+rVV10, HSE06+D3(BJ), 4 runs (79 to 81 atoms): 2,393 to 8,706 s each on 32 vCPUs (AMD EPYC, Intel Xeon).", "single points in VASP, with any trials of other spin states, by r²SCAN+rVV10 (79 atoms): 2,381 s on 16 vCPUs (Intel Xeon).", "the guest's vibrations by finite differences, in r²SCAN+rVV10, in VASP (2 atoms): 489 s on 8 vCPUs (AMD EPYC).", "single points in VASP, with any trials of other spin states, by r²SCAN+rVV10, rev-vdW-DF2, RPBE+D3(0) (2 atoms): 296 s on 8 vCPUs (AMD EPYC).", "single points in VASP, with any trials of other spin states, by r²SCAN+rVV10, HSE06+D3(BJ) (2 atoms): 225 s on 8 vCPUs (AMD EPYC).", "single points in VASP, with any trials of other spin states, by r²SCAN+rVV10 (2 atoms): 56 s on 8 vCPUs (AMD EPYC)."]}